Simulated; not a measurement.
{"formula": "Zr2Be2Al", "space_group": "P4/mbm", "property": "electric field gradients and quadrupole couplings", "method": {"name": "r²SCAN", "program": "dft", "known_error": "In our tests on 74 crystals, 83 quadrupole couplings of various elements lay typically 10% from the measured ones, and within 25% four times in five, though small ones can be far off."}, "notes": ["The gradients are for atoms at rest. Vzz is the tensor's principal value of largest size. A coupling is the size of eQVzz/h, for the isotope's tabulated quadrupole moment Q (Stone, IAEA, INDC(NDS)-0833, 2021)."], "caution": "Some of these results are doubtful; see the notes after them.", "structure": {"cell": {"a": 6.378, "c": 3.892}, "sites": [["Zr", "4g", 0.1705, 0.6705, 0], ["Be", "4h", 0.3781, 0.8781, 0.5], ["Al", "2b", 0, 0, 0.5]], "relaxed_in": "r²SCAN", "starting_structure": "a calculated one from the Alexandria database"}, "values": {"sites": {"Zr": {"Vzz_1e21_V_per_m2": -9.99, "asymmetry": 0.38, "isotope": "91Zr", "quadrupole_coupling_size_MHz": 42.5, "highest_NQR_line_MHz": 12.4}, "Be": {"Vzz_1e21_V_per_m2": 0.3, "asymmetry": 0.89, "isotope": "9Be", "quadrupole_coupling_size_MHz": 0.389, "highest_NQR_line_MHz": 0.218}, "Al": {"Vzz_1e21_V_per_m2": 0.86, "asymmetry": 0.0, "Vzz_axis": "along c", "isotope": "27Al", "quadrupole_coupling_size_MHz": 3.04, "highest_NQR_line_MHz": 0.913}}}, "ground_state": {"method": "r²SCAN", "program": "dft", "energy_above_hull_meV_per_atom": 0, "magnetic_order": "none"}, "notes_on_the_results": {"notes": ["By Löwdin's projections, Al's p orbital along the axis of Vzz holds 0.81 electrons, and the two across it 0.73 each on average. These counts move charge from anions to cations, so they compare only between sites with like neighbours, and to about 0.03 electron. In our tests an imbalance of under 0.2 electron followed the gradient poorly.", "At Zr and Be, a coarser mesh of k-points may change the gradient by up to a quarter, or by 0.04 × 10²¹ V/m² where it is small.", "Where the asymmetry is near 1, Vzz's sign and axis say little."]}, "run_times": {"this_property": ["r²SCAN single point with electric field gradients (10 atoms, 2,430 k-points): 10 s on 16 vCPUs (Intel Xeon).", "r²SCAN single point with electric field gradients (10 atoms, 1,100 k-points): 8 s on 4 vCPUs (AMD EPYC).", "r²SCAN single point (10 atoms, 576 k-points): 10 s on 4 vCPUs (AMD EPYC).", "Together these used 3.9 vCPU-minutes."]}}